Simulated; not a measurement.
{"material": "amorphous B₆₇Si₁₈Li₁₅ oxide", "family": "silicate glasses and oxynitrides", "design": {"base": "B", "second": "Li", "second_percent": 15, "third": "Si", "third_percent": 18, "fourth": null, "fourth_percent": 0, "nitrogen": 0}, "nominal_atomic_percent": {"B": 27.46, "Li": 6.15, "O": 59.02, "Si": 7.38}, "method": "One cell of this glass, which learned potentials quenched from the melt and DFT then relaxed. One cell's values scatter about the glass's. Springs kept the hot anions from pairing. So fast a quench leaves more disorder than a real glass has, and the composition may really crystallise or unmix. VASP then calculated the cells in r²SCAN+rVV10 at one k-point, without spin. A cell counts as relaxed if no force is over 0.15 eV/Å. A learned potential proposes how the ions follow a strain or a field, and directions in which it slides are pinned. That can leave one cell's modulus a fifth too high. The moduli are Voigt's averages, an upper bound. Neighbours are counted within 1.32 times the cation's usual distance to its three nearest anions, and their means are over the cations. The mean bond length averages each kind of bond's median. The formation energy is from the elements' crystals and molecules, whose runs had their own cutoff and k-meshes, with no correction. The electrons' responses are plain r²SCAN's. The spectrum is of independent electrons on a finer mesh, with the empty bands raised by HSE06's shift. Tauc's line is fitted where α is 30,000 to 200,000 per cm, and no gap is given where it ends well below the cells' lowest transitions. The index is at 633 nm, from ε∞ in a finite field, with that spectrum's dispersion.", "check_against_measurements": {"summary": "Against measurements on dense films and bulk glasses of oxides and oxynitrides, this method's mean error, and its root-mean-square error in a change, were: density 1% low and 5% (45 cases); Young's modulus 18% low and 21% (29 cases); index 1% high and 3% (34 cases); dielectric constant κ 3% low and 37% (76 cases); Tauc gap 13% low and 23% (31 cases, and 1 with no value). Over amorphous materials of all sorts, they were 1% high and 2% for 50 bond lengths, and 1% high and 13% for 53 coordination numbers. No formation energy or thermal conductivity was compared.", "properties": {"density": {"bar": "met", "least_change_taken_as_resolved": "12%"}, "Young's modulus": {"bar": "missed, with an error in a change of 21% (23% among films), against a bar of 11% and 64% for predicting no change", "least_change_taken_as_resolved": "26%"}, "refractive index": {"bar": "missed, with an error in a change of 4.1% among films, against a bar of 3.5% and 19% for predicting no change", "least_change_taken_as_resolved": "7%"}, "dielectric constant κ": {"bar": "missed, with an error in a change of 37% (45% among films), against a bar of 15% and 90% for predicting no change", "least_change_taken_as_resolved": "57%"}, "Tauc gap": {"bar": "missed, with an error in a change of 23%, against a bar of 9% and 39% for predicting no change", "least_change_taken_as_resolved": "26%"}, "mean bond length": {"bar": "missed, with an error in a change of 2.7% among films, against a bar of 2% and 22% for predicting no change", "least_change_taken_as_resolved": "4%"}, "mean coordination number": {"bar": "missed, with an error in a change of 13% (15% among films), against a bar of 10% and 69% for predicting no change", "least_change_taken_as_resolved": "17%"}}}, "atoms_in_the_cell": {"B": 27, "Li": 7, "O": 58, "Si": 7}, "density_g_per_cm3": 2.099, "mean_coordination": 3.341, "mean_bond_length_angstrom": 1.538, "formation_energy_ev_per_atom": -2.595, "static_dielectric_constant": 4.642, "refractive_index": 1.51, "tauc_gap_ev": 7.45, "electronic_dielectric_constant": 2.254, "hse06_gap_between_levels_at_gamma_ev": 6.704, "failures": ["It gave no elastic constants. They came out unstable, which this method's noise can cause."], "structure_from_the_learned_potential": {"cubic_cell_side_angstrom": 10.498, "positions_angstrom": {"B": [[6.471, 7.005, 5.099], [6.632, 1.493, 6.088], [1.81, 8.898, 0.651], [4.564, 3.972, 2.183], [2.601, 1.589, 8.806], [2.54, 7.796, 9.228], [6.406, 10.322, 7.874], [8.67, 5.3, 8.187], [5.638, 6.489, 0.667], [4.313, 6.295, 6.048], [7.493, 0.107, 1.525], [9.863, 3.066, 0.277], [2.618, 9.991, 5.604], [4.041, 1.21, 0.344], [9.174, 0.023, 3.422], [4.603, 0.682, 4.981], [2.155, 6.575, 4.627], [0.973, 7.278, 2.653], [2.628, 0.39, 2.001], [4.797, 1.551, 7.66], [8.047, 4.334, 10.377], [3.826, 4.628, 0.02], [5.705, 5.746, 3.117], [2.182, 7.745, 6.775], [1.309, 6.406, 0.325], [10.383, 7.225, 7.564], [2.513, 1.843, 5.218]], "Li": [[0.142, 10.019, 5.864], [10.07, 5.239, 2.04], [3.362, 4.178, 7.686], [5.495, 3.852, 5.627], [1.834, 3.721, 0.287], [8.893, 7.938, 3.826], [7.565, 9.634, 5.374]], "O": [[0.354, 2.393, 0.924], [6.717, 9.84, 0.705], [7.204, 0.409, 6.927], [1.467, 7.474, 1.289], [2.957, 7.926, 7.941], [3.94, 9.988, 5.239], [8.983, 3.935, 0.869], [6.118, 6.386, 1.967], [8.222, 4.232, 7.445], [1.521, 5.398, 4.689], [3.842, 1.848, 4.877], [1.999, 7.426, 3.596], [9.376, 6.301, 7.632], [5.951, 0.764, 4.977], [5.632, 2.268, 6.868], [2.88, 8.677, 10.22], [9.518, 0.266, 9.057], [9.676, 1.976, 7.038], [1.822, 2.986, 5.412], [3.519, 2.021, 7.87], [0.994, 6.938, 6.864], [9.366, 9.85, 4.54], [5.134, 0.31, 8.109], [0.513, 3.547, 3.185], [4.663, 5.72, 0.122], [1.862, 9.015, 6.125], [9.834, 1.198, 3.104], [2.04, 9.719, 1.801], [3.03, 6.969, 5.685], [0.621, 9.35, 10.489], [8.683, 8.464, 10.19], [3.923, 0.688, 1.592], [7.586, 2.458, 5.577], [1.306, 1.543, 8.413], [5.203, 1.769, 10.416], [0.882, 5.238, 0.723], [5.371, 7.15, 5.933], [7.482, 1.477, 1.353], [5.675, 3.168, 2.162], [6.397, 5.83, 4.268], [3.603, 3.853, 1.218], [9.726, 2.861, 9.441], [6.229, 7.39, 10.34], [8.38, 5.336, 9.536], [6.869, 3.674, 10.368], [4.293, 5.033, 6.368], [1.667, 6.757, 9.544], [1.982, 1.413, 2.687], [10.231, 8.512, 8.052], [6.833, 9.259, 8.592], [2.906, 1.213, 10.07], [9.833, 4.01, 5.422], [3.137, 4.248, 9.479], [4.544, 4.976, 3.102], [10.235, 6.947, 2.891], [7.456, 7.85, 5.005], [8.25, 10.024, 2.489], [1.87, 0.659, 5.471]], "Si": [[6.325, 2.477, 0.842], [0.519, 2.066, 2.519], [7.086, 8.718, 10.094], [0.781, 4.002, 4.727], [8.802, 3.174, 6.355], [10.201, 1.611, 8.508], [9.916, 9.232, 9.475]]}}, "structure_relaxed_by_dft": {"cubic_cell_side_angstrom": 10.504, "positions_angstrom": {"B": [[6.481, 7.019, 5.119], [6.634, 1.495, 6.076], [1.807, 8.893, 0.647], [4.547, 3.971, 2.195], [2.597, 1.593, 8.811], [2.544, 7.784, 9.228], [6.407, 10.318, 7.871], [8.671, 5.309, 8.192], [5.628, 6.49, 0.67], [4.328, 6.307, 6.068], [7.507, 0.109, 1.523], [9.872, 3.077, 0.283], [2.623, 9.996, 5.588], [4.046, 1.202, 0.344], [9.187, 0.025, 3.43], [4.607, 0.694, 4.956], [2.162, 6.575, 4.621], [0.972, 7.279, 2.646], [2.63, 0.374, 2.004], [4.798, 1.552, 7.659], [8.047, 4.345, 10.394], [3.811, 4.633, 0.02], [5.695, 5.748, 3.127], [2.19, 7.744, 6.772], [1.295, 6.395, 0.314], [10.383, 7.241, 7.555], [2.513, 1.852, 5.22]], "Li": [[0.155, 10.031, 5.889], [10.063, 5.23, 2.05], [3.385, 4.15, 7.689], [5.582, 3.897, 5.68], [1.841, 3.693, 0.301], [8.949, 7.946, 3.884], [7.582, 9.637, 5.382]], "O": [[0.351, 2.385, 0.929], [6.735, 9.855, 0.691], [7.201, 0.4, 6.915], [1.449, 7.471, 1.275], [2.971, 7.909, 7.94], [3.939, 10.0, 5.197], [8.992, 3.947, 0.876], [6.114, 6.372, 1.971], [8.22, 4.245, 7.44], [1.512, 5.408, 4.687], [3.842, 1.86, 4.867], [2.003, 7.426, 3.586], [9.386, 6.311, 7.65], [5.957, 0.775, 4.957], [5.634, 2.269, 6.866], [2.885, 8.66, 10.226], [9.522, 0.276, 9.064], [9.675, 1.992, 7.046], [1.82, 2.995, 5.416], [3.518, 2.02, 7.869], [0.992, 6.95, 6.856], [9.38, 9.855, 4.553], [5.133, 0.306, 8.108], [0.524, 3.545, 3.184], [4.64, 5.733, 0.128], [1.878, 9.016, 6.122], [9.842, 1.206, 3.118], [2.031, 9.711, 1.801], [3.036, 6.965, 5.679], [0.627, 9.35, 10.473], [8.688, 8.469, 10.185], [3.924, 0.669, 1.588], [7.588, 2.471, 5.573], [1.301, 1.552, 8.416], [5.208, 1.773, 10.429], [0.878, 5.224, 0.718], [5.376, 7.178, 5.945], [7.486, 1.483, 1.361], [5.662, 3.168, 2.175], [6.375, 5.837, 4.29], [3.591, 3.852, 1.222], [9.741, 2.876, 9.45], [6.227, 7.396, 10.357], [8.373, 5.337, 9.538], [6.869, 3.685, 10.4], [4.322, 5.048, 6.404], [1.653, 6.752, 9.537], [1.984, 1.401, 2.689], [10.229, 8.533, 8.036], [6.834, 9.256, 8.592], [2.905, 1.223, 10.078], [9.837, 4.016, 5.416], [3.128, 4.241, 9.484], [4.529, 4.982, 3.11], [10.239, 6.945, 2.894], [7.487, 7.841, 5.035], [8.266, 10.034, 2.489], [1.872, 0.665, 5.48]], "Si": [[6.324, 2.481, 0.858], [0.523, 2.062, 2.523], [7.089, 8.717, 10.095], [0.782, 4.009, 4.724], [8.805, 3.185, 6.354], [10.203, 1.622, 8.516], [9.918, 9.243, 9.469]]}}, "run_times": ["melt and quench on the learned potential PET-MAD-S 1.6 (with VASP's single points, to correct its pressure), 6 runs (99 to 103 atoms): 2,539 to 8,258 s each on 4 vCPUs (AMD EPYC, Intel Xeon).", "r²SCAN+rVV10 relaxation in VASP, 6 runs (99 to 103 atoms): 300 to 1,458 s each on 16 vCPUs (AMD EPYC, Intel Xeon).", "r²SCAN response to a field in VASP, 4 runs (99 to 103 atoms): 634 to 1,350 s each on 16 vCPUs (AMD EPYC, Intel Xeon).", "r²SCAN response to a field in VASP (again, by damped steps, as the Born charges had missed their sum rule), 3 runs (100 to 103 atoms): 1,164 to 1,653 s each on 16 vCPUs (AMD EPYC).", "r²SCAN+rVV10 force constants in VASP, 4 runs (99 to 103 atoms): 407 to 702 s each on 16 vCPUs (AMD EPYC).", "r²SCAN+rVV10 elastic constants in VASP, 5 runs (100 to 103 atoms): 606 to 1,273 s each on 16 vCPUs (AMD EPYC, Intel Xeon).", "HSE06 levels in VASP, 4 runs (99 to 103 atoms): 105 to 154 s each on 16 vCPUs (AMD EPYC).", "r²SCAN optical spectrum in VASP, 4 runs (99 to 103 atoms): 349 to 671 s each on 16 vCPUs (AMD EPYC).", "r²SCAN+rVV10 elastic constants in VASP, with no result: 1,151 s on 16 vCPUs (AMD EPYC)."]}